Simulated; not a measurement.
{"formula": "BaMgSn3", "space_group": "I4mm", "property": "Bader charges", "method": {"name": "r²SCAN, with Bader's analysis of the density", "program": "our DFT code", "known_error": "In our tests on over 100 crystals, our DFT code's and VASP's mean charges of an element differed by 0.01 e in the median, and by about 0.3 e at most, in perchlorates, where our DFT code's match a calculation with all the electrons."}, "notes": ["Sites are numbered by element in the order of the structure's list, and are given only where an element's atoms differ by 0.05 e or more.", "A Bader charge is not an oxidation state: in a salt it's usually smaller, and in an alloy it also counts how the atoms share the space.", "Our own script averages the atoms' charges, and gives any maximum of the density on a bond between two like atoms of a non-metal or metalloid to those atoms.", "Electrons between the atoms, as in an electride, count as an atom's unless the density has a maximum there.", "The values leave out spin–orbit coupling.", "The remaining notes are on the crystal's structure and ground state.", "r²SCAN puts grey tin, the reference for Sn, about 0.1 eV per atom too far below white tin, the metal (against the real difference in Mehl et al., arXiv:2010.07168). So a metal's formation energy can be about 0.1 eV too high for each Sn atom, as our fit to measured intermetallics also finds, with a wide scatter. That changes its energy above the hull only where elemental Sn is a competing phase."], "caution": "The crystal's structure or ground state is in some doubt; see the notes after the results.", "structure": {"cell": {"a": 5.269, "c": 11.202}, "sites": [["Ba", "2a", 0, 0, 0], ["Mg", "2a", 0, 0, 0.3626], ["Sn", "2a", 0, 0, 0.6163], ["Sn", "4b", 0, 0.5, 0.2465]], "relaxed_in": "r²SCAN", "starting_structure": "a calculated one from the Alexandria database"}, "values": {"mean_charges_e": {"Ba": 1.3, "Mg": 1.43, "Sn": -0.91}, "charges_of_unlike_sites_e": {"Sn1": -0.73, "Sn2": -1.0}, "mean_basin_volumes_Å3": {"Ba": 30.7, "Mg": 8.4, "Sn": 38.8}}, "ground_state": {"method": "r²SCAN", "program": "our DFT code", "energy_above_hull_meV_per_atom": 73, "magnetic_order": "none"}, "notes_on_the_results": {"notes": ["The remaining notes are on the crystal's structure and ground state.", "Another structure of this formula, one from Alexandria in space group C2, lies 12 meV per atom below the crystal."]}, "run_times": {"this_property": ["Our DFT code, r²SCAN single point with Bader charges (5 atoms, 600 k-points): 23 s on 4 vCPUs (Intel Xeon)."]}}